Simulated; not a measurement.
{"formula": "YPS", "space_group": "Pnma", "property": "band gap", "method": {"name": "HSE06, without phonons or spin–orbit coupling, but for the values that name the coupling", "program": "dft", "known_error": "In our tests on 27 semiconductors to which it gave under 1 eV, HSE06 missed the measured gap by 0.2 eV on average."}, "notes": ["The change that spin–orbit coupling makes to the gap is from HSE06 made self-consistent with it.", "Coordinates of k are in the reciprocal axes of the conventional cell.", "The remaining notes are on the crystal's structure and ground state.", "A crystal with this formula and space group has been made, but this one began from another, predicted structure, and needn't have the same arrangement of atoms."], "caution": "The crystal's structure or ground state is in some doubt; see the notes after the results.", "values": {"band_gap_eV": 0.32, "gap_type": "indirect", "valence_top_at": "zone-boundary point k = (0.5, 0, 0.5)", "conduction_bottom_at": "Γ", "least_direct_gap_eV": 0.85, "least_direct_gap_at": "zone-boundary point k = (0.5, 0, 0.5)", "band_gap_with_spin_orbit_eV": 0.32, "least_direct_gap_with_spin_orbit_eV": 0.85}, "structure": {"cell": {"a": 7.022, "b": 3.66, "c": 9.211}, "sites": [["Y", "4c", 0.2072, 0.25, 0.1611], ["P", "4c", 0.0884, 0.25, 0.4624], ["S", "4c", 0.0893, 0.25, 0.845]], "relaxed_in": "r²SCAN", "starting_structure": "a calculated one from the Alexandria database"}, "ground_state": {"method": "r²SCAN", "program": "dft", "energy_above_hull_meV_per_atom": 72, "band_gap_eV": 0.0, "magnetic_order": "none"}, "notes_on_the_results": {"notes": ["The remaining notes are on the crystal's structure and ground state.", "The crystal lies 72 meV per atom above another structure of this formula, one from the Materials Project in space group Pnma too but with its atoms arranged differently.", "The ground state's bands, in r²SCAN, touch or overlap only slightly, and that functional can close a real gap."]}, "run_times": {"this_property": ["HSE06 single point with band energies, 8 runs (12 atoms): from 15 s (30 k-points, bands at 8 k-points) to 29 s (72 k-points, bands at 5 k-points) on 16 vCPUs (AMD EPYC), summing to 2.8 min.", "r²SCAN+SOC single point with band energies (12 atoms, 120 k-points, with a search for the band edges over many further k-points): 12 s on 16 vCPUs (AMD EPYC).", "HSE06+SOC single point with band energies, 2 runs (12 atoms, 54 k-points): 1.9 min (bands at 1 k-point) and 2.8 min (bands at 7 k-points) on 16 vCPUs (AMD EPYC).", "Together these used 2.0 vCPU-hours."]}}